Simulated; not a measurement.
{"formula": "MnO2", "space_group": "I4/m", "property": "magnetic ground state among collinear orders", "method": {"name": "r²SCAN+U (U = 1.7 eV on Mn)", "program": "dft", "known_error": "On oxides and halides with a U in our tests, it told rightly whether a magnet has a net moment or is an antiferromagnet in 158 of 184, missed measured ordered moments by 0.3 μB on average, and gave an order to 10 of 11 that really have none. Its competing phases and elements may have used one too. Put on one zero, their energies agreed within 0.13 meV per atom in nine of ten, but about one magnetic run in fifty ended in another state."}, "notes": ["The moments are spins alone, and a site's is that within a sphere whose radius is about 0.4 of its atom's shortest bond.", "A label such as O2 counts that element's sites, in the structure's order.", "In our tests on oxides, the gap in r²SCAN with a U missed measured ones by 0.5 eV on average, and was about as often too wide as too narrow."], "caution": "Some of these results are doubtful; see the notes after them.", "structure": {"cell": {"a": 9.717, "c": 2.863}, "sites": [["Mn", "8h", 0.1513, 0.3323, 0], ["O", "8h", 0.0426, 0.6624, 0], ["O", "8h", 0.2966, 0.6555, 0]], "relaxed_in": "r²SCAN+U (U = 1.7 eV on Mn)", "starting_structure": "a calculated one from the Materials Project"}, "values": {"magnetic_order": "antiferromagnetic", "kind_of_order_is_decided_in_this_method": true, "net_moment_μB_per_formula_unit": 0.0, "site_moments_μB": {"Mn": [2.59, -2.59], "O2": [0.07, -0.07]}, "list_of_orders": [{"order": "the ground state's order (spins opposed in none of the Mn–Mn pairs at 2.88 Å and all at 3.43 Å)", "energy_meV_per_magnetic_atom": -19.1}, {"order": "spins opposed in half of the Mn–Mn pairs at 2.88 Å and all at 3.43 Å", "energy_meV_per_magnetic_atom": -10.3}, {"order": "spins opposed in none of the Mn–Mn pairs at 2.88 Å and half at 3.43 Å", "energy_meV_per_magnetic_atom": -9.8}, {"order": "spins opposed in 1/4 of the Mn–Mn pairs at 2.88 Å and half at 3.43 Å", "energy_meV_per_magnetic_atom": -4.3}, {"order": "parallel spins", "energy_meV_per_magnetic_atom": 0}]}, "ground_state": {"method": "r²SCAN+U", "program": "dft", "energy_above_hull_meV_per_atom": 8}, "notes_on_the_results": {"notes": ["By their coarse meshes of k-points, the list's energies can be several meV off.", "The crystal lies 8 meV per atom above another structure of this formula, a measured one (COD 1514234) in space group P4_2/mnm.", "Spins are parallel out to 2.88 Å, and opposed in all of the Mn–Mn pairs at 3.42 Å and in none at 4.39 Å.", "This is the lowest state found from 11 collinear starts. The list's distances and energies, per Mn, are from rougher runs with fewer k-points, on the structure relaxed from parallel spins. With the two compared states relaxed and with the full k-points, this state lies 21 meV per Mn below parallel spins. The list leaves out further states, from +1.2 up."]}}